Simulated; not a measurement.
{"material": "Pd₂Si on Cd₂SeTe(001)", "family": "semiconductors under one contact", "design": {"semiconductor": "Cd2SeTe", "face": "(001)", "contact": "Pd2Si"}, "name": "Pd₂Si on Cd₂SeTe(001)", "semiconductor": "Cd2SeTe", "semiconductor_face": "(001)", "contact": "Pd2Si", "contact_structure": "Fe₂P type", "contact_space_group": "P-62m", "spin": "none, so any magnetic order is left out", "terminating_element": null, "segregated_element": null, "method": "Periodic cells of alternating semiconductor and contact, each with two interfaces and its own orientation of the contact, which takes the strain. The learned potential PET-MAD chose each cell's endings and arrangement. Our DFT code then relaxed all but the semiconductor's middle in r²SCAN (with that build's own PAW datasets, at 480 eV). That build's own runs of the bulk crystals set its energies and levels against tables of the crystals' lattices, energies of formation and HSE06 band edges. Those tables and the comparison with measurements were made beforehand, with older builds of our DFT code. A barrier joins r²SCAN's Fermi level to the bulk's HSE06 band edges through the electrostatic potential in that middle, with spin–orbit coupling in the valence edge. It and the interface energy are means of the cell's two interfaces. The interface energy is against the bulk semiconductor and the strained contact, whose strain energy is the learned potential's, at the chemical potentials given, which are in the middle of any range that is left free, and against the pure element for any added atoms. That with no reservoir has each cell at the potentials that favour it least, of those that the two crystals allow with the difference between the two mixed elements held as given. A relaxation has settled once its forces are under 0.12 eV/Å and the next step promises under 0.03 eV, or once they are under 0.35 eV/Å and two steps have gained under 0.03 eV.", "check_against_measurements": {"summary": "The calculated electron barriers were compared with 84 published values, for cleanly laid metals and a few silicides on 16 semiconductors, and their difference between two semiconductors under one contact was 0.42 eV off (root mean square), or 0.38 eV without two partly finished cases. Diamond, SiC, GaN and ZnO were then set aside, as their barriers had been 0.6 to 1.2 eV off in separate checks of changing the contact, and on the other eleven it was 0.30 eV off, against 0.58 eV for predicting none, with barriers that were 0.16 eV too low on average, and nearly 0.4 eV on ZnS, ZnTe and CdTe. The difference between two contacts on one III–V crystal was worse than predicting none, and so was that between two nitrides or other such compounds on Si or Ge. On Ge, counting a later comparison, six of the seven contacts that were calculated under 0.35 eV measure 0.49 to 0.60. The ordered alloys, InAs, GaSb, AlSb, AlP, BP, BAs, BeTe, CdSe, the polar faces of CdS, compound contacts on any of these but Si and Ge, hole barriers, interface energies and the effect of changing the face are unchecked.", "properties": {"electron barrier": {"bar": "missed, with an error in a change of 0.42 eV, against a bar of 0.40 and 1.50 for predicting no change, once two partly finished cases are counted", "least_change_taken_as_resolved": "0.45 eV"}}, "failed": {"a barrier's change between two contacts on one III–V crystal": "an error in a change of 0.22 eV, against a bar of 0.40 and 0.17 for predicting no change", "a barrier's change between two nitrides or other such compounds on Si or Ge": "an error in a change of 0.36 eV, against a bar of 0.40 and 0.26 for predicting no change"}}, "notes": ["every interface is clean and at 0 K; the search lets the outer 3 to 4 Å of each crystal mix, which for a reactive metal can take up most or all of the contact, as that may be only 11 Å thick", "the search is short and can miss the lowest arrangement, and the barriers have no image lowering or band bending", "the k-mesh is shifted to leave out the zone's centre, so states at a band's very edge aren't sampled; a negative barrier means that the Fermi level lies in the band, and its size is rough", "VASP supplied the band edges' small steps from the k-mesh to the true extrema, and the spin–orbit shift", "the two mixed elements' chemical potentials differ as the energies of formation of CdSe and CdTe do, or as nearly as the contact allows", "Cd₂SeTe is an ordered crystal, which stands for the alloy with equal parts", "a parent compound's calculated gap is 0.2 to 0.4 eV too narrow, so this crystal's is probably narrower than the real alloy's"], "caution": "Some of these results are doubtful; see the notes after them.", "electron_barrier_eV": -0.02, "hole_barrier_eV": 1.12, "hse06_band_gap_eV": 1.1, "interface_energy_J_per_m2": 1.01, "interface_energy_with_no_reservoir_J_per_m2": 1.53, "values_are": "means over the cells", "cells_without_a_result": 0, "barrier_standard_error_eV": 0.08, "barrier_standard_error_is": "from the 0.14 eV by which such a contact's cells usually scatter", "chemical_potentials_against_the_elements_eV": {"Cd": -0.55, "Se": -0.95, "Te": -0.55, "Pd": -0.52, "Si": -1.04}, "cells": [{"contact_face": "(10-11)", "contact_strains_percent": [-1.7, -3.7], "area_angstrom2": 81.0, "formula": "Cd33Pd54Se16Si24Te20", "electron_barrier_eV": 0.0, "hole_barrier_eV": 1.09, "interface_energy_J_per_m2": 0.93, "k_mesh": [4, 2, 1], "largest_force_eV_per_angstrom": 0.057, "relaxation_settled": true, "thickest_mixed_layer_angstrom": 0.0, "contact_atoms": 78, "contact_atoms_over_3.6_angstrom_from_the_semiconductors": 55, "structure_from_the_learned_potential": {"lattice_angstrom": [[-4.5, 4.501, 0.0], [-9.0, -9.002, 0.0], [-0.485, -0.393, 41.379]], "species": ["Pd", "Pd", "Pd", "Pd", "Si", "Si", "Pd", "Pd", "Si", "Si", "Si", "Si", "Pd", "Pd", "Pd", "Pd", "Pd", "Pd", "Pd", "Pd", "Cd", "Te", "Te", "Te", "Te", "Cd", "Cd", "Cd", "Cd", "Se", "Se", "Se", "Se", "Cd", "Cd", "Cd", "Cd", "Te", "Te", "Te", "Te", "Cd", "Cd", "Cd", "Cd", "Se", "Se", "Se", "Se", "Cd", "Cd", "Cd", "Cd", "Te", "Te", "Te", "Te", "Cd", "Cd", "Cd", "Cd", "Se", "Se", "Se", "Se", "Cd", "Cd", "Cd", "Cd", "Te", "Te", "Te", "Te", "Cd", "Cd", "Cd", "Cd", "Se", "Se", "Se", "Se", "Cd", "Cd", "Cd", "Cd", "Te", "Te", "Te", "Te", "Pd", "Pd", "Pd", "Pd", "Pd", "Pd", "Pd", "Pd", "Si", "Si", "Si", "Si", "Pd", "Pd", "Si", "Si", "Pd", "Pd", "Pd", "Pd", "Pd", "Pd", "Pd", "Pd", "Pd", "Pd", "Si", "Si", "Pd", "Pd", "Si", "Si", "Si", "Si", "Pd", "Pd", "Pd", "Pd", "Pd", "Pd", "Pd", "Pd", "Pd", "Pd", "Si", "Si", "Pd", "Pd", "Si", "Si", "Si", "Si", "Pd", "Pd", "Pd", "Pd", "Pd", "Pd"], "cartesian_positions_angstrom": [[-0.931, -0.833, -15.734], [-7.626, -3.07, -15.604], [-6.428, 1.148, -15.335], [-8.62, -5.598, -15.303], [-10.074, -3.707, -14.891], [-3.352, -1.492, -14.821], [-11.319, -5.917, -14.592], [-4.647, -3.678, -14.558], [-9.521, -7.7, -14.489], [-7.283, -0.917, -14.413], [-4.524, 1.885, -14.064], [-6.788, -4.871, -13.898], [-2.599, 0.475, -13.726], [-9.359, -1.769, -13.624], [-7.381, -7.303, -13.368], [-5.178, -0.459, -13.365], [-4.507, 3.992, -12.958], [-9.07, -4.486, -12.822], [-6.729, -2.743, -12.81], [-6.681, 2.235, -12.805], [-11.244, -6.277, -11.851], [-4.497, -2.303, -11.312], [-8.793, -2.293, -11.043], [-8.672, -6.843, -10.935], [-4.853, 2.279, -10.707], [-4.495, -4.448, -9.379], [-4.572, -0.237, -9.363], [-8.927, -4.508, -9.28], [-9.065, -8.967, -9.067], [-11.195, -4.508, -7.816], [-6.681, -4.497, -7.825], [-6.787, -0.016, -7.842], [-2.383, 0.01, -7.783], [-2.25, 2.25, -6.324], [-11.251, -2.25, -6.324], [-6.75, -2.25, -6.324], [-6.75, 2.25, -6.324], [-9.0, -6.751, -4.631], [-9.0, -2.25, -4.631], [-4.5, -2.25, -4.631], [-4.5, 2.25, -4.631], [-9.0, -4.501, -2.94], [-4.5, -4.501, -2.94], [-4.5, 0.0, -2.94], [0.0, 0.0, -2.94], [-11.251, -4.501, -1.47], [-6.75, -4.501, -1.47], [-6.75, -0.0, -1.47], [-2.25, 0.0, -1.47], [-2.25, 2.25, 0.0], [-11.251, -2.25, 0.0], [-6.75, -2.25, 0.0], [-6.75, 2.25, 0.0], [-9.0, -6.751, 1.693], [-9.0, -2.25, 1.693], [-4.5, -2.25, 1.693], [-4.5, 2.25, 1.693], [-9.0, -4.501, 3.384], [-4.5, -4.501, 3.384], [-4.5, 0.0, 3.384], [0.0, 0.0, 3.384], [-11.251, -4.501, 4.854], [-6.75, -4.501, 4.854], [-6.75, -0.0, 4.854], [-2.25, 0.0, 4.854], [-2.25, 2.25, 6.324], [-11.251, -2.25, 6.324], [-6.75, -2.25, 6.324], [-6.75, 2.25, 6.324], [-9.009, -6.776, 8.011], [-8.997, -2.234, 8.03], [-4.497, -2.238, 8.017], [-4.504, 2.23, 8.04], [-9.034, -4.521, 9.665], [-8.967, 0.03, 9.706], [-4.485, -0.02, 9.734], [-0.041, -0.008, 9.71], [-6.759, -4.503, 11.136], [-11.274, -4.505, 11.154], [-6.732, 0.015, 11.241], [-2.259, -0.055, 11.25], [-11.11, -2.254, 12.585], [-6.902, -2.272, 12.592], [-2.314, 2.229, 12.631], [-6.657, 2.227, 12.787], [-8.968, -6.581, 14.183], [-4.585, -2.524, 14.263], [-9.027, -2.319, 14.499], [-4.407, 2.592, 14.56], [-2.369, -2.409, 15.929], [-9.133, -4.562, 16.0], [-8.708, -0.115, 16.0], [-10.948, -6.855, 16.137], [-4.234, 0.595, 16.495], [-6.482, -6.168, 16.514], [-11.923, -4.252, 16.755], [-5.12, -1.987, 16.818], [-6.571, -0.08, 17.093], [-8.821, -6.817, 17.151], [-6.038, -4.065, 17.58], [-3.745, 2.698, 17.671], [-7.767, -2.236, 17.686], [-0.973, 0.018, 17.78], [-3.169, -1.197, 17.933], [-10.013, -3.525, 18.012], [-5.867, 1.82, 18.48], [-8.102, -4.951, 18.514], [-3.864, -3.74, 18.778], [-10.63, -5.907, 18.89], [-9.988, -1.451, 19.205], [-3.22, 0.82, 19.192], [-5.422, -0.832, 19.384], [-7.681, -7.59, 19.458], [-6.373, -3.334, 19.975], [-4.148, 3.412, 20.046], [-7.831, -1.469, 20.13], [-1.079, 0.805, 20.197], [-9.053, -3.582, 20.847], [-2.339, -1.337, 20.804], [-7.278, -5.407, 20.775], [-5.043, 1.316, 20.729], [-4.493, -2.636, 21.172], [-11.253, -4.879, 21.236], [-7.136, 0.395, 21.362], [-9.375, -6.326, 21.439], [-5.169, -5.011, 21.986], [-2.912, 1.694, 21.957], [-11.31, -2.761, 22.292], [-4.584, -0.532, 22.246], [-6.821, -2.17, 22.55], [-9.062, -8.904, 22.58], [-7.73, -4.703, 23.172], [-5.512, 2.052, 23.072], [-9.186, -2.827, 23.332], [-2.466, -0.575, 23.319], [-10.476, -4.999, 23.751], [-3.751, -2.784, 23.682], [-8.659, -6.792, 23.805], [-6.435, -0.046, 23.756], [-5.856, -3.997, 24.381], [-3.635, 2.758, 24.298], [-8.495, -0.962, 24.555], [-1.755, 1.316, 24.527], [-6.485, -6.421, 25.146], [-4.281, 0.374, 25.041], [-12.655, -4.118, 25.326], [-5.888, -1.847, 25.323]]}, "structure_relaxed_in_r2scan": {"lattice_angstrom": [[-4.5, 4.501, 0.0], [-9.0, -9.002, 0.0], [-0.489, -0.386, 41.329]], "species": ["Pd", "Pd", "Pd", "Pd", "Si", "Si", "Pd", "Pd", "Si", "Si", "Si", "Si", "Pd", "Pd", "Pd", "Pd", "Pd", "Pd", "Pd", "Pd", "Cd", "Te", "Te", "Te", "Te", "Cd", "Cd", "Cd", "Cd", "Se", "Se", "Se", "Se", "Cd", "Cd", "Cd", "Cd", "Te", "Te", "Te", "Te", "Cd", "Cd", "Cd", "Cd", "Se", "Se", "Se", "Se", "Cd", "Cd", "Cd", "Cd", "Te", "Te", "Te", "Te", "Cd", "Cd", "Cd", "Cd", "Se", "Se", "Se", "Se", "Cd", "Cd", "Cd", "Cd", "Te", "Te", "Te", "Te", "Cd", "Cd", "Cd", "Cd", "Se", "Se", "Se", "Se", "Cd", "Cd", "Cd", "Cd", "Te", "Te", "Te", "Te", "Pd", "Pd", "Pd", "Pd", "Pd", "Pd", "Pd", "Pd", "Si", "Si", "Si", "Si", "Pd", "Pd", "Si", "Si", "Pd", "Pd", "Pd", "Pd", "Pd", "Pd", "Pd", "Pd", "Pd", "Pd", "Si", "Si", "Pd", "Pd", "Si", "Si", "Si", "Si", "Pd", "Pd", "Pd", "Pd", "Pd", "Pd", "Pd", "Pd", "Pd", "Pd", "Si", "Si", "Pd", "Pd", "Si", "Si", "Si", "Si", "Pd", "Pd", "Pd", "Pd", "Pd", "Pd"], "cartesian_positions_angstrom": [[-0.895, -0.84, -15.688], [-7.64, -3.06, -15.605], [-6.417, 1.152, -15.309], [-8.619, -5.594, -15.31], [-10.075, -3.726, -14.909], [-3.327, -1.506, -14.872], [-11.309, -5.936, -14.582], [-4.634, -3.705, -14.559], [-9.538, -7.695, -14.475], [-7.291, -0.917, -14.39], [-4.496, 1.854, -14.054], [-6.767, -4.843, -13.975], [-2.58, 0.43, -13.724], [-9.368, -1.799, -13.615], [-7.419, -7.28, -13.352], [-5.152, -0.484, -13.391], [-4.481, 3.975, -12.961], [-9.077, -4.5, -12.818], [-6.704, -2.751, -12.813], [-6.642, 2.207, -12.768], [-11.255, -6.354, -11.864], [-4.478, -2.243, -11.311], [-8.821, -2.334, -11.046], [-8.667, -6.807, -10.903], [-4.873, 2.326, -10.669], [-4.492, -4.455, -9.421], [-4.59, -0.21, -9.347], [-8.911, -4.492, -9.228], [-9.073, -8.94, -9.029], [-11.191, -4.507, -7.787], [-6.657, -4.49, -7.798], [-6.809, -0.013, -7.825], [-2.397, 0.02, -7.754], [-2.25, 2.25, -6.324], [-11.251, -2.25, -6.324], [-6.75, -2.25, -6.324], [-6.75, 2.25, -6.324], [-9.0, -6.751, -4.631], [-9.0, -2.25, -4.631], [-4.5, -2.25, -4.631], [-4.5, 2.25, -4.631], [-9.0, -4.501, -2.94], [-4.5, -4.501, -2.94], [-4.5, 0.0, -2.94], [0.0, 0.0, -2.94], [-11.251, -4.501, -1.47], [-6.75, -4.501, -1.47], [-6.75, 0.0, -1.47], [-2.25, 0.0, -1.47], [-2.25, 2.25, 0.0], [-11.251, -2.25, 0.0], [-6.75, -2.25, 0.0], [-6.75, 2.25, 0.0], [-9.0, -6.751, 1.693], [-9.0, -2.25, 1.693], [-4.5, -2.25, 1.693], [-4.5, 2.25, 1.693], [-9.0, -4.501, 3.384], [-4.5, -4.501, 3.384], [-4.5, 0.0, 3.384], [0.0, 0.0, 3.384], [-11.251, -4.501, 4.854], [-6.75, -4.501, 4.854], [-6.75, 0.0, 4.854], [-2.25, 0.0, 4.854], [-2.25, 2.25, 6.324], [-11.251, -2.25, 6.324], [-6.75, -2.25, 6.324], [-6.75, 2.25, 6.324], [-9.004, -6.773, 8.008], [-8.998, -2.235, 8.027], [-4.498, -2.247, 8.012], [-4.502, 2.226, 8.033], [-9.034, -4.519, 9.685], [-8.974, 0.028, 9.727], [-4.491, -0.027, 9.744], [-0.015, -0.011, 9.721], [-6.766, -4.479, 11.141], [-11.261, -4.521, 11.171], [-6.736, -0.004, 11.229], [-2.248, -0.076, 11.215], [-11.094, -2.233, 12.563], [-6.905, -2.267, 12.654], [-2.287, 2.184, 12.638], [-6.631, 2.21, 12.767], [-8.942, -6.711, 14.234], [-4.536, -2.468, 14.267], [-9.069, -2.34, 14.523], [-4.397, 2.606, 14.538], [-2.38, -2.36, 15.962], [-9.173, -4.629, 15.978], [-8.699, -0.127, 16.004], [-10.97, -6.867, 16.121], [-4.271, 0.646, 16.494], [-6.488, -6.17, 16.546], [-11.909, -4.243, 16.799], [-5.094, -1.964, 16.806], [-6.601, -0.076, 17.178], [-8.829, -6.831, 17.186], [-6.026, -4.046, 17.569], [-3.754, 2.722, 17.674], [-7.724, -2.22, 17.7], [-0.997, 0.02, 17.789], [-3.196, -1.209, 18.032], [-9.968, -3.516, 18.017], [-5.875, 1.824, 18.501], [-8.102, -4.93, 18.49], [-3.879, -3.72, 18.789], [-10.613, -5.943, 18.844], [-9.982, -1.442, 19.187], [-3.249, 0.844, 19.19], [-5.423, -0.816, 19.4], [-7.698, -7.559, 19.444], [-6.379, -3.325, 19.969], [-4.14, 3.439, 20.03], [-7.84, -1.473, 20.144], [-1.118, 0.794, 20.22], [-9.053, -3.591, 20.831], [-2.334, -1.323, 20.807], [-7.284, -5.398, 20.751], [-5.054, 1.342, 20.737], [-4.507, -2.642, 21.18], [-11.248, -4.886, 21.22], [-7.139, 0.403, 21.358], [-9.383, -6.33, 21.419], [-5.184, -5.003, 21.957], [-2.93, 1.698, 21.931], [-11.309, -2.761, 22.256], [-4.592, -0.529, 22.23], [-6.84, -2.156, 22.545], [-9.06, -8.901, 22.573], [-7.735, -4.705, 23.141], [-5.519, 2.062, 23.069], [-9.185, -2.824, 23.3], [-2.481, -0.581, 23.319], [-10.48, -5.001, 23.717], [-3.756, -2.791, 23.651], [-8.667, -6.794, 23.767], [-6.448, -0.041, 23.736], [-5.858, -3.994, 24.338], [-3.625, 2.769, 24.272], [-8.507, -0.956, 24.534], [-1.765, 1.31, 24.498], [-6.498, -6.429, 25.087], [-4.3, 0.383, 24.996], [-12.656, -4.103, 25.306], [-5.897, -1.849, 25.287]]}}, {"contact_face": "(10-11)", "contact_strains_percent": [-1.7, -3.7], "area_angstrom2": 81.0, "formula": "Cd32Pd56Se16Si24Te20", "electron_barrier_eV": -0.05, "hole_barrier_eV": 1.15, "interface_energy_J_per_m2": 0.95, "k_mesh": [4, 2, 1], "largest_force_eV_per_angstrom": 0.053, "relaxation_settled": true, "thickest_mixed_layer_angstrom": 0.0, "contact_atoms": 80, "contact_atoms_over_3.6_angstrom_from_the_semiconductors": 56, "structure_from_the_learned_potential": {"lattice_angstrom": [[4.5, 4.501, 0.0], [-9.0, 9.002, 0.0], [3.995, -4.05, 41.214]], "species": ["Pd", "Pd", "Pd", "Pd", "Si", "Si", "Pd", "Pd", "Si", "Si", "Si", "Si", "Pd", "Pd", "Pd", "Pd", "Pd", "Pd", "Pd", "Pd", "Pd", "Te", "Te", "Te", "Te", "Cd", "Cd", "Cd", "Cd", "Se", "Se", "Se", "Se", "Cd", "Cd", "Cd", "Cd", "Te", "Te", "Te", "Te", "Cd", "Cd", "Cd", "Cd", "Se", "Se", "Se", "Se", "Cd", "Cd", "Cd", "Cd", "Te", "Te", "Te", "Te", "Cd", "Cd", "Cd", "Cd", "Se", "Se", "Se", "Se", "Cd", "Cd", "Cd", "Cd", "Te", "Te", "Te", "Te", "Cd", "Cd", "Cd", "Cd", "Se", "Se", "Se", "Se", "Cd", "Cd", "Cd", "Cd", "Te", "Te", "Te", "Te", "Pd", "Pd", "Pd", "Pd", "Pd", "Pd", "Pd", "Pd", "Pd", "Si", "Si", "Si", "Si", "Pd", "Pd", "Si", "Si", "Pd", "Pd", "Pd", "Pd", "Pd", "Pd", "Pd", "Pd", "Pd", "Pd", "Si", "Si", "Pd", "Pd", "Si", "Si", "Si", "Si", "Pd", "Pd", "Pd", "Pd", "Pd", "Pd", "Pd", "Pd", "Pd", "Pd", "Si", "Si", "Pd", "Pd", "Si", "Si", "Si", "Si", "Pd", "Pd", "Pd", "Pd", "Pd", "Pd"], "cartesian_positions_angstrom": [[-7.339, 7.756, -15.498], [-0.636, 5.376, -15.495], [3.611, 4.15, -15.08], [-3.145, 6.415, -15.129], [-1.31, 7.87, -14.75], [1.023, 1.108, -14.601], [-1.268, 2.392, -14.391], [-3.454, 9.116, -14.416], [-5.242, 7.32, -14.288], [1.561, 5.015, -14.15], [-4.55, 11.269, -13.871], [-2.46, 4.541, -13.784], [0.578, 7.127, -13.564], [-6.007, 9.391, -13.433], [-4.868, 5.142, -13.275], [2.074, 2.913, -12.977], [-0.329, 4.472, -12.74], [-2.499, 11.297, -12.674], [-8.73, 9.043, -12.6], [-2.094, 6.752, -12.606], [2.262, 5.596, -11.882], [0.019, 2.341, -11.093], [-4.467, 6.805, -11.097], [-4.743, 11.153, -10.994], [0.014, 6.818, -10.911], [-4.512, 13.466, -9.374], [-4.483, 4.692, -9.281], [0.02, 4.533, -9.213], [-4.516, 8.927, -9.205], [-2.244, 9.001, -7.823], [-6.801, 8.997, -7.836], [2.286, 4.507, -7.818], [-2.248, 4.499, -7.807], [-2.25, 6.751, -6.324], [-2.25, 11.252, -6.324], [-6.75, 11.252, -6.324], [2.25, 6.751, -6.324], [-0.0, 6.751, -4.631], [-4.5, 6.751, -4.631], [-4.5, 11.252, -4.631], [0.0, 2.25, -4.631], [0.0, 9.002, -2.94], [-4.5, 9.002, -2.94], [0.0, 0.0, -2.94], [0.0, 4.501, -2.94], [-2.25, 9.002, -1.47], [-6.75, 9.002, -1.47], [2.25, 4.501, -1.47], [-2.25, 4.501, -1.47], [-2.25, 6.751, 0.0], [-2.25, 11.252, 0.0], [-6.75, 11.252, 0.0], [2.25, 6.751, 0.0], [-0.0, 6.751, 1.693], [-4.5, 6.751, 1.693], [-4.5, 11.252, 1.693], [0.0, 2.25, 1.693], [0.0, 9.002, 3.384], [-4.5, 9.002, 3.384], [0.0, 0.0, 3.384], [0.0, 4.501, 3.384], [-2.25, 9.002, 4.854], [-6.75, 9.002, 4.854], [2.25, 4.501, 4.854], [-2.25, 4.501, 4.854], [-2.25, 6.751, 6.324], [-2.25, 11.252, 6.324], [-6.75, 11.252, 6.324], [2.25, 6.751, 6.324], [0.001, 6.733, 8.038], [-4.501, 6.756, 8.02], [-4.501, 11.261, 8.027], [-0.004, 2.227, 8.026], [-0.003, 9.006, 9.689], [0.005, 4.467, 9.706], [-4.523, 9.005, 9.694], [-9.003, 8.994, 9.729], [-2.255, 4.506, 11.195], [-2.264, 9.006, 11.169], [-6.75, 9.028, 11.214], [2.242, 4.453, 11.23], [2.154, 6.747, 12.592], [-6.723, 6.758, 12.603], [-2.073, 6.777, 12.639], [2.198, 2.241, 12.754], [-4.436, 6.733, 14.293], [-0.115, 1.978, 14.368], [0.026, 6.768, 14.476], [-4.425, 11.231, 14.482], [-5.671, 8.972, 15.264], [-4.51, 4.623, 15.992], [2.275, 2.481, 15.982], [0.03, 4.212, 16.056], [-2.296, 10.884, 16.125], [-8.349, 8.791, 16.353], [-1.625, 6.338, 16.663], [2.627, 5.201, 16.822], [-4.138, 7.287, 16.946], [-2.225, 8.753, 17.171], [0.004, 2.159, 17.252], [-6.247, 8.271, 17.534], [0.556, 5.968, 17.676], [-2.146, 3.254, 17.804], [-4.372, 9.939, 17.776], [-5.66, 12.235, 17.991], [-3.396, 5.402, 18.141], [-7.116, 10.32, 18.461], [-0.352, 8.066, 18.512], [0.991, 3.87, 18.883], [-5.891, 6.076, 18.881], [-1.298, 5.44, 19.296], [-3.59, 12.229, 19.13], [-0.736, 0.901, 19.494], [-2.971, 7.643, 19.504], [1.266, 6.383, 20.06], [-5.494, 8.614, 20.007], [-1.355, 3.306, 20.244], [-3.613, 10.087, 20.189], [-3.516, 4.583, 20.828], [-5.74, 11.319, 20.786], [-0.817, 7.294, 20.8], [-7.567, 9.515, 20.75], [1.967, 4.503, 21.267], [-4.803, 6.757, 21.27], [0.533, 2.619, 21.442], [-1.755, 9.38, 21.466], [-0.417, 5.163, 22.018], [-7.198, 7.401, 21.986], [-2.669, 6.806, 22.308], [4.087, 4.549, 22.29], [-2.052, 2.307, 22.585], [-4.314, 9.029, 22.613], [-0.099, 7.752, 23.155], [-6.838, 9.964, 23.129], [-2.718, 4.69, 23.341], [-4.964, 11.42, 23.335], [-4.908, 5.984, 23.803], [1.861, 3.706, 23.765], [-2.203, 8.654, 23.846], [0.076, 1.901, 23.797], [0.587, 5.868, 24.361], [-6.134, 8.109, 24.413], [-0.833, 3.985, 24.544], [-3.105, 10.727, 24.596], [-1.817, 6.482, 25.107], [-8.574, 8.748, 25.094], [-3.989, 8.127, 25.464], [2.724, 5.918, 25.305]]}, "structure_relaxed_in_r2scan": {"lattice_angstrom": [[4.5, 4.501, 0.0], [-9.0, 9.002, 0.0], [3.978, -4.057, 41.154]], "species": ["Pd", "Pd", "Pd", "Pd", "Si", "Si", "Pd", "Pd", "Si", "Si", "Si", "Si", "Pd", "Pd", "Pd", "Pd", "Pd", "Pd", "Pd", "Pd", "Pd", "Te", "Te", "Te", "Te", "Cd", "Cd", "Cd", "Cd", "Se", "Se", "Se", "Se", "Cd", "Cd", "Cd", "Cd", "Te", "Te", "Te", "Te", "Cd", "Cd", "Cd", "Cd", "Se", "Se", "Se", "Se", "Cd", "Cd", "Cd", "Cd", "Te", "Te", "Te", "Te", "Cd", "Cd", "Cd", "Cd", "Se", "Se", "Se", "Se", "Cd", "Cd", "Cd", "Cd", "Te", "Te", "Te", "Te", "Cd", "Cd", "Cd", "Cd", "Se", "Se", "Se", "Se", "Cd", "Cd", "Cd", "Cd", "Te", "Te", "Te", "Te", "Pd", "Pd", "Pd", "Pd", "Pd", "Pd", "Pd", "Pd", "Pd", "Si", "Si", "Si", "Si", "Pd", "Pd", "Si", "Si", "Pd", "Pd", "Pd", "Pd", "Pd", "Pd", "Pd", "Pd", "Pd", "Pd", "Si", "Si", "Pd", "Pd", "Si", "Si", "Si", "Si", "Pd", "Pd", "Pd", "Pd", "Pd", "Pd", "Pd", "Pd", "Pd", "Pd", "Si", "Si", "Pd", "Pd", "Si", "Si", "Si", "Si", "Pd", "Pd", "Pd", "Pd", "Pd", "Pd"], "cartesian_positions_angstrom": [[-7.326, 7.742, -15.424], [-0.603, 5.385, -15.475], [3.628, 4.174, -15.058], [-3.119, 6.415, -15.162], [-1.302, 7.883, -14.766], [1.001, 1.115, -14.591], [-1.28, 2.406, -14.382], [-3.438, 9.115, -14.394], [-5.198, 7.366, -14.272], [1.55, 5.037, -14.158], [-4.538, 11.277, -13.866], [-2.42, 4.544, -13.855], [0.554, 7.146, -13.527], [-6.017, 9.419, -13.426], [-4.786, 5.2, -13.263], [2.118, 2.954, -12.982], [-0.328, 4.49, -12.739], [-2.457, 11.287, -12.671], [-8.719, 8.994, -12.572], [-2.13, 6.794, -12.614], [2.302, 5.625, -11.926], [0.032, 2.362, -11.086], [-4.519, 6.79, -11.054], [-4.756, 11.126, -11.026], [-0.026, 6.788, -10.889], [-4.542, 13.492, -9.412], [-4.495, 4.652, -9.267], [0.006, 4.492, -9.177], [-4.516, 8.933, -9.187], [-2.255, 9.0, -7.788], [-6.828, 8.993, -7.831], [2.292, 4.502, -7.792], [-2.261, 4.499, -7.771], [-2.25, 6.751, -6.324], [-2.25, 11.252, -6.324], [-6.75, 11.252, -6.324], [2.25, 6.751, -6.324], [0.0, 6.751, -4.631], [-4.5, 6.751, -4.631], [-4.5, 11.252, -4.631], [0.0, 2.25, -4.631], [0.0, 9.002, -2.94], [-4.5, 9.002, -2.94], [0.0, 0.0, -2.94], [0.0, 4.501, -2.94], [-2.25, 9.002, -1.47], [-6.75, 9.002, -1.47], [2.25, 4.501, -1.47], [-2.25, 4.501, -1.47], [-2.25, 6.751, 0.0], [-2.25, 11.252, 0.0], [-6.75, 11.252, 0.0], [2.25, 6.751, 0.0], [0.0, 6.751, 1.693], [-4.5, 6.751, 1.693], [-4.5, 11.252, 1.693], [0.0, 2.25, 1.693], [0.0, 9.002, 3.384], [-4.5, 9.002, 3.384], [0.0, 0.0, 3.384], [0.0, 4.501, 3.384], [-2.25, 9.002, 4.854], [-6.75, 9.002, 4.854], [2.25, 4.501, 4.854], [-2.25, 4.501, 4.854], [-2.25, 6.751, 6.324], [-2.25, 11.252, 6.324], [-6.75, 11.252, 6.324], [2.25, 6.751, 6.324], [0.002, 6.717, 8.028], [-4.503, 6.748, 8.01], [-4.503, 11.26, 8.02], [-0.005, 2.218, 8.023], [-0.012, 8.992, 9.693], [0.008, 4.454, 9.728], [-4.531, 9.002, 9.702], [-9.034, 8.987, 9.755], [-2.265, 4.492, 11.168], [-2.269, 8.986, 11.145], [-6.764, 9.031, 11.195], [2.226, 4.422, 11.255], [2.157, 6.756, 12.594], [-6.769, 6.74, 12.576], [-2.119, 6.759, 12.645], [2.223, 2.196, 12.814], [-4.475, 6.685, 14.29], [-0.146, 1.962, 14.419], [0.006, 6.697, 14.45], [-4.406, 11.24, 14.486], [-5.645, 9.007, 15.331], [-4.476, 4.577, 16.016], [2.223, 2.486, 15.976], [0.014, 4.25, 16.072], [-2.281, 10.878, 16.144], [-8.318, 8.819, 16.389], [-1.57, 6.421, 16.669], [2.648, 5.188, 16.831], [-4.126, 7.26, 16.932], [-2.228, 8.788, 17.263], [0.007, 2.167, 17.262], [-6.236, 8.254, 17.564], [0.595, 6.007, 17.678], [-2.155, 3.265, 17.802], [-4.366, 9.925, 17.789], [-5.657, 12.206, 17.996], [-3.388, 5.403, 18.167], [-7.101, 10.332, 18.463], [-0.356, 8.087, 18.567], [0.968, 3.878, 18.829], [-5.887, 6.103, 18.882], [-1.276, 5.46, 19.271], [-3.595, 12.237, 19.14], [-0.712, 0.934, 19.472], [-2.984, 7.602, 19.524], [1.285, 6.39, 20.053], [-5.486, 8.617, 20.007], [-1.354, 3.344, 20.254], [-3.605, 10.083, 20.172], [-3.502, 4.602, 20.823], [-5.739, 11.305, 20.794], [-0.807, 7.291, 20.811], [-7.558, 9.53, 20.74], [1.971, 4.498, 21.229], [-4.811, 6.765, 21.293], [0.539, 2.638, 21.427], [-1.753, 9.378, 21.45], [-0.403, 5.184, 21.997], [-7.21, 7.408, 21.945], [-2.663, 6.809, 22.316], [4.086, 4.559, 22.248], [-2.039, 2.318, 22.567], [-4.316, 9.014, 22.621], [-0.085, 7.762, 23.138], [-6.847, 9.969, 23.115], [-2.725, 4.693, 23.333], [-4.96, 11.412, 23.271], [-4.92, 5.985, 23.769], [1.879, 3.718, 23.74], [-2.196, 8.664, 23.824], [0.066, 1.912, 23.751], [0.619, 5.866, 24.31], [-6.143, 8.115, 24.393], [-0.834, 4.004, 24.51], [-3.109, 10.734, 24.558], [-1.791, 6.507, 25.09], [-8.623, 8.735, 25.039], [-3.988, 8.124, 25.427], [2.735, 5.942, 25.291]]}}, {"contact_face": "(0001)", "contact_strains_percent": [-1.7, -5.4], "area_angstrom2": 101.3, "formula": "Cd40Pd64Se20Si29Te25", "electron_barrier_eV": -0.01, "hole_barrier_eV": 1.11, "interface_energy_J_per_m2": 1.16, "k_mesh": [4, 2, 1], "largest_force_eV_per_angstrom": 0.05, "relaxation_settled": true, "thickest_mixed_layer_angstrom": 0.0, "contact_atoms": 93, "contact_atoms_over_3.6_angstrom_from_the_semiconductors": 68, "structure_from_the_learned_potential": {"lattice_angstrom": [[4.5, 4.501, 0.0], [-13.501, 9.002, 0.0], [-5.985, 0.966, 40.412]], "species": ["Pd", "Pd", "Pd", "Pd", "Pd", "Pd", "Pd", "Pd", "Pd", "Si", "Si", "Si", "Si", "Si", "Si", "Pd", "Pd", "Pd", "Pd", "Pd", "Si", "Si", "Pd", "Pd", "Si", "Pd", "Pd", "Te", "Pd", "Te", "Te", "Te", "Te", "Cd", "Cd", "Cd", "Cd", "Cd", "Se", "Se", "Se", "Se", "Se", "Cd", "Cd", "Cd", "Cd", "Cd", "Te", "Te", "Te", "Te", "Te", "Cd", "Cd", "Cd", "Cd", "Cd", "Se", "Se", "Se", "Se", "Se", "Cd", "Cd", "Cd", "Cd", "Cd", "Te", "Te", "Te", "Te", "Te", "Cd", "Cd", "Cd", "Cd", "Cd", "Se", "Se", "Se", "Se", "Se", "Cd", "Cd", "Cd", "Cd", "Cd", "Te", "Te", "Te", "Te", "Te", "Cd", "Cd", "Cd", "Cd", "Cd", "Se", "Se", "Se", "Se", "Se", "Cd", "Cd", "Cd", "Cd", "Cd", "Te", "Te", "Te", "Te", "Te", "Pd", "Si", "Pd", "Pd", "Pd", "Si", "Pd", "Pd", "Pd", "Pd", "Pd", "Si", "Si", "Si", "Si", "Si", "Si", "Pd", "Pd", "Pd", "Pd", "Pd", "Pd", "Pd", "Pd", "Pd", "Si", "Si", "Si", "Pd", "Pd", "Pd", "Pd", "Pd", "Pd", "Pd", "Pd", "Pd", "Si", "Si", "Si", "Pd", "Pd", "Pd", "Pd", "Pd", "Pd", "Pd", "Pd", "Pd", "Si", "Si", "Si", "Si", "Si", "Si", "Pd", "Pd", "Pd", "Pd", "Pd", "Pd", "Pd", "Pd", "Pd"], "cartesian_positions_angstrom": [[-2.434, 3.608, -14.977], [-9.975, 11.107, -14.952], [-4.702, 6.891, -14.906], [1.305, 5.386, -14.948], [-6.679, 8.874, -14.911], [0.823, 1.276, -14.953], [-10.646, 8.359, -14.873], [-3.883, 9.65, -14.842], [-0.661, 7.351, -14.853], [-0.089, 3.448, -14.885], [-7.633, 11.009, -14.852], [-2.548, 5.941, -14.772], [3.407, 4.426, -14.761], [-6.057, 4.973, -14.649], [-8.526, 7.462, -14.644], [-0.859, 5.051, -13.164], [1.726, 3.344, -13.165], [-1.241, 1.84, -13.123], [-4.06, 4.807, -13.087], [-8.398, 12.704, -13.101], [-5.112, 8.519, -13.077], [-11.144, 9.917, -13.063], [-2.751, 7.8, -13.022], [-8.768, 9.405, -13.016], [-3.524, 2.387, -13.023], [-5.916, 10.728, -12.983], [-6.747, 6.735, -12.973], [-4.502, 6.746, -11.063], [-10.541, 10.923, -11.096], [-8.636, 6.667, -10.998], [-0.623, 6.85, -10.952], [-7.932, 11.178, -10.903], [0.26, 2.311, -10.901], [-9.162, 8.944, -9.407], [-9.038, 13.386, -9.378], [0.018, 4.606, -9.288], [-4.579, 9.029, -9.21], [-4.515, 4.508, -9.172], [-11.291, 9.006, -7.815], [-6.783, 4.491, -7.79], [-6.837, 8.984, -7.826], [2.266, 4.519, -7.848], [-2.256, 4.504, -7.823], [-6.75, 11.252, -6.324], [-2.25, 6.751, -6.324], [-6.75, 6.751, -6.324], [-11.251, 11.252, -6.324], [-2.25, 2.25, -6.324], [-9.0, 6.751, -4.631], [0.0, 6.751, -4.631], [-4.5, 6.751, -4.631], [-9.0, 11.252, -4.631], [0.0, 2.25, -4.631], [-9.0, 9.002, -2.94], [-4.5, 4.501, -2.94], [-4.5, 9.002, -2.94], [0.0, 0.0, -2.94], [0.0, 4.501, -2.94], [-11.251, 9.002, -1.47], [-6.75, 4.501, -1.47], [-6.75, 9.002, -1.47], [2.25, 4.501, -1.47], [-2.25, 4.501, -1.47], [-6.75, 11.252, 0.0], [-2.25, 6.751, 0.0], [-6.75, 6.751, 0.0], [-11.251, 11.252, 0.0], [-2.25, 2.25, 0.0], [-9.0, 6.751, 1.693], [0.0, 6.751, 1.693], [-4.5, 6.751, 1.693], [-9.0, 11.252, 1.693], [0.0, 2.25, 1.693], [-9.0, 9.002, 3.384], [-4.5, 4.501, 3.384], [-4.5, 9.002, 3.384], [0.0, 0.0, 3.384], [0.0, 4.501, 3.384], [-11.251, 9.002, 4.854], [-6.75, 4.501, 4.854], [-6.75, 9.002, 4.854], [2.25, 4.501, 4.854], [-2.25, 4.501, 4.854], [-6.75, 11.252, 6.324], [-2.25, 6.751, 6.324], [-6.75, 6.751, 6.324], [-11.251, 11.252, 6.324], [-2.25, 2.25, 6.324], [-9.001, 6.799, 8.027], [0.002, 6.696, 8.034], [-4.498, 6.708, 7.995], [-9.004, 11.285, 8.037], [-0.004, 2.249, 8.036], [-4.486, 8.986, 9.597], [-4.438, 4.462, 9.671], [-9.042, 9.052, 9.731], [-0.024, 4.461, 9.762], [4.484, 4.522, 9.747], [-6.7, 9.0, 11.113], [-2.237, 8.942, 11.107], [-11.275, 9.071, 11.245], [2.229, 4.501, 11.258], [-2.281, 4.505, 11.255], [-6.752, 6.716, 12.456], [-6.631, 11.259, 12.577], [-2.431, 2.227, 12.71], [-2.099, 6.817, 12.695], [2.211, 2.305, 12.832], [-8.874, 10.883, 14.237], [-4.515, 6.299, 14.252], [-8.866, 6.833, 14.325], [-0.157, 2.621, 14.388], [-0.083, 6.672, 14.654], [-8.766, 8.866, 16.186], [-5.107, 7.97, 16.226], [-2.695, 7.455, 16.196], [-4.273, 4.336, 16.208], [-0.793, 4.568, 16.23], [-11.108, 9.395, 16.311], [-5.814, 10.204, 16.29], [1.862, 2.723, 16.313], [-6.894, 6.191, 16.293], [-8.33, 12.272, 16.381], [-1.222, 1.156, 16.383], [-2.531, 5.382, 17.754], [-6.06, 4.44, 17.919], [-0.13, 2.936, 17.961], [-7.565, 10.475, 18.05], [3.424, 3.932, 18.052], [-8.528, 6.919, 18.034], [-2.468, 3.073, 18.021], [-4.65, 6.347, 18.043], [-10.632, 7.859, 18.135], [-0.668, 6.781, 18.013], [-6.659, 8.325, 18.111], [-9.888, 10.586, 18.123], [-3.897, 9.081, 18.117], [1.29, 4.815, 18.142], [-12.63, 9.824, 18.21], [-5.076, 7.888, 19.938], [0.874, 6.417, 19.884], [-11.055, 9.419, 19.999], [-6.873, 6.125, 19.933], [-0.917, 4.608, 19.9], [-8.359, 12.108, 19.986], [-5.731, 10.286, 19.977], [-4.308, 4.271, 19.888], [1.817, 2.789, 19.98], [-2.702, 7.212, 19.922], [-1.225, 1.312, 19.955], [-8.689, 8.794, 19.982], [-6.091, 4.417, 21.752], [-0.113, 2.948, 21.751], [-7.571, 10.453, 21.86], [-0.663, 6.774, 21.776], [-12.653, 9.819, 21.81], [-6.656, 8.304, 21.801], [-10.677, 7.854, 21.834], [-4.697, 6.324, 21.781], [1.308, 4.835, 21.765], [-3.918, 9.064, 21.792], [-2.463, 3.084, 21.773], [-9.898, 10.582, 21.851], [-8.55, 6.901, 21.812], [-2.565, 5.4, 21.755], [3.452, 3.92, 21.838], [-5.107, 7.904, 23.635], [0.909, 6.369, 23.622], [-11.075, 9.432, 23.676], [-6.883, 6.127, 23.645], [-0.853, 4.56, 23.636], [-8.391, 12.147, 23.688], [-5.764, 10.287, 23.662], [-4.307, 4.26, 23.63], [1.777, 2.8, 23.657], [-2.708, 7.235, 23.617], [-1.208, 1.292, 23.635], [-8.695, 8.741, 23.697]]}, "structure_relaxed_in_r2scan": {"lattice_angstrom": [[4.5, 4.501, 0.0], [-13.501, 9.002, 0.0], [-5.996, 0.969, 40.404]], "species": ["Pd", "Pd", "Pd", "Pd", "Pd", "Pd", "Pd", "Pd", "Pd", "Si", "Si", "Si", "Si", "Si", "Si", "Pd", "Pd", "Pd", "Pd", "Pd", "Si", "Si", "Pd", "Pd", "Si", "Pd", "Pd", "Te", "Pd", "Te", "Te", "Te", "Te", "Cd", "Cd", "Cd", "Cd", "Cd", "Se", "Se", "Se", "Se", "Se", "Cd", "Cd", "Cd", "Cd", "Cd", "Te", "Te", "Te", "Te", "Te", "Cd", "Cd", "Cd", "Cd", "Cd", "Se", "Se", "Se", "Se", "Se", "Cd", "Cd", "Cd", "Cd", "Cd", "Te", "Te", "Te", "Te", "Te", "Cd", "Cd", "Cd", "Cd", "Cd", "Se", "Se", "Se", "Se", "Se", "Cd", "Cd", "Cd", "Cd", "Cd", "Te", "Te", "Te", "Te", "Te", "Cd", "Cd", "Cd", "Cd", "Cd", "Se", "Se", "Se", "Se", "Se", "Cd", "Cd", "Cd", "Cd", "Cd", "Te", "Te", "Te", "Te", "Te", "Pd", "Si", "Pd", "Pd", "Pd", "Si", "Pd", "Pd", "Pd", "Pd", "Pd", "Si", "Si", "Si", "Si", "Si", "Si", "Pd", "Pd", "Pd", "Pd", "Pd", "Pd", "Pd", "Pd", "Pd", "Si", "Si", "Si", "Pd", "Pd", "Pd", "Pd", "Pd", "Pd", "Pd", "Pd", "Pd", "Si", "Si", "Si", "Pd", "Pd", "Pd", "Pd", "Pd", "Pd", "Pd", "Pd", "Pd", "Si", "Si", "Si", "Si", "Si", "Si", "Pd", "Pd", "Pd", "Pd", "Pd", "Pd", "Pd", "Pd", "Pd"], "cartesian_positions_angstrom": [[-2.439, 3.596, -14.961], [-9.947, 11.124, -14.932], [-4.674, 6.898, -14.918], [1.315, 5.383, -14.914], [-6.654, 8.88, -14.908], [0.836, 1.302, -14.94], [-10.623, 8.363, -14.892], [-3.864, 9.655, -14.849], [-0.672, 7.362, -14.86], [-0.092, 3.469, -14.899], [-7.6, 11.014, -14.91], [-2.535, 5.924, -14.864], [3.427, 4.446, -14.738], [-6.051, 4.997, -14.68], [-8.496, 7.478, -14.749], [-0.86, 5.089, -13.164], [1.728, 3.323, -13.146], [-1.235, 1.875, -13.1], [-4.075, 4.807, -13.089], [-8.341, 12.705, -13.117], [-5.087, 8.548, -13.064], [-11.12, 9.908, -13.062], [-2.766, 7.748, -13.001], [-8.75, 9.396, -13.02], [-3.533, 2.386, -12.99], [-5.887, 10.751, -12.995], [-6.722, 6.782, -12.969], [-4.523, 6.719, -11.08], [-10.483, 10.946, -11.104], [-8.64, 6.704, -10.988], [-0.624, 6.836, -10.91], [-7.894, 11.138, -10.897], [0.308, 2.322, -10.881], [-9.208, 8.987, -9.381], [-9.085, 13.347, -9.425], [0.01, 4.588, -9.247], [-4.605, 9.043, -9.231], [-4.524, 4.51, -9.147], [-11.339, 8.995, -7.788], [-6.804, 4.492, -7.771], [-6.852, 8.978, -7.804], [2.269, 4.526, -7.813], [-2.267, 4.503, -7.785], [-6.75, 11.252, -6.324], [-2.25, 6.751, -6.324], [-6.75, 6.751, -6.324], [-11.251, 11.252, -6.324], [-2.25, 2.25, -6.324], [-9.0, 6.751, -4.631], [0.0, 6.751, -4.631], [-4.5, 6.751, -4.631], [-9.0, 11.252, -4.631], [0.0, 2.25, -4.631], [-9.0, 9.002, -2.94], [-4.5, 4.501, -2.94], [-4.5, 9.002, -2.94], [0.0, 0.0, -2.94], [0.0, 4.501, -2.94], [-11.251, 9.002, -1.47], [-6.75, 4.501, -1.47], [-6.75, 9.002, -1.47], [2.25, 4.501, -1.47], [-2.25, 4.501, -1.47], [-6.75, 11.252, 0.0], [-2.25, 6.751, 0.0], [-6.75, 6.751, 0.0], [-11.251, 11.252, 0.0], [-2.25, 2.25, 0.0], [-9.0, 6.751, 1.693], [0.0, 6.751, 1.693], [-4.5, 6.751, 1.693], [-9.0, 11.252, 1.693], [0.0, 2.25, 1.693], [-9.0, 9.002, 3.384], [-4.5, 4.501, 3.384], [-4.5, 9.002, 3.384], [0.0, 0.0, 3.384], [0.0, 4.501, 3.384], [-11.251, 9.002, 4.854], [-6.75, 4.501, 4.854], [-6.75, 9.002, 4.854], [2.25, 4.501, 4.854], [-2.25, 4.501, 4.854], [-6.75, 11.252, 6.324], [-2.25, 6.751, 6.324], [-6.75, 6.751, 6.324], [-11.251, 11.252, 6.324], [-2.25, 2.25, 6.324], [-8.999, 6.787, 8.023], [0.003, 6.696, 8.03], [-4.497, 6.696, 7.992], [-9.004, 11.283, 8.029], [-0.004, 2.243, 8.029], [-4.472, 8.973, 9.613], [-4.445, 4.457, 9.698], [-9.041, 9.047, 9.737], [-0.018, 4.455, 9.772], [4.469, 4.517, 9.762], [-6.698, 8.992, 11.088], [-2.239, 8.917, 11.114], [-11.28, 9.072, 11.22], [2.226, 4.493, 11.264], [-2.269, 4.492, 11.251], [-6.739, 6.719, 12.448], [-6.606, 11.257, 12.55], [-2.437, 2.227, 12.721], [-2.072, 6.785, 12.717], [2.231, 2.283, 12.836], [-8.836, 10.861, 14.21], [-4.515, 6.299, 14.24], [-8.871, 6.789, 14.314], [-0.144, 2.585, 14.407], [-0.069, 6.67, 14.695], [-8.814, 8.851, 16.128], [-5.115, 7.976, 16.206], [-2.702, 7.43, 16.159], [-4.299, 4.356, 16.204], [-0.812, 4.538, 16.241], [-11.126, 9.385, 16.274], [-5.814, 10.21, 16.291], [1.848, 2.723, 16.32], [-6.868, 6.217, 16.299], [-8.344, 12.257, 16.384], [-1.226, 1.108, 16.375], [-2.539, 5.371, 17.777], [-6.056, 4.456, 17.947], [-0.14, 2.978, 18.059], [-7.55, 10.466, 18.09], [3.428, 3.93, 18.122], [-8.516, 6.915, 18.092], [-2.477, 3.069, 18.016], [-4.635, 6.355, 18.06], [-10.634, 7.858, 18.106], [-0.682, 6.787, 17.983], [-6.659, 8.319, 18.104], [-9.877, 10.579, 18.104], [-3.885, 9.075, 18.091], [1.295, 4.833, 18.128], [-12.644, 9.86, 18.186], [-5.068, 7.897, 19.933], [0.853, 6.425, 19.881], [-11.057, 9.426, 19.968], [-6.862, 6.124, 19.93], [-0.907, 4.639, 19.914], [-8.346, 12.13, 19.945], [-5.71, 10.277, 19.956], [-4.349, 4.245, 19.892], [1.856, 2.801, 19.967], [-2.702, 7.216, 19.944], [-1.235, 1.372, 19.929], [-8.697, 8.799, 19.965], [-6.092, 4.419, 21.768], [-0.108, 2.976, 21.742], [-7.56, 10.452, 21.847], [-0.66, 6.781, 21.807], [-12.652, 9.842, 21.772], [-6.653, 8.301, 21.786], [-10.68, 7.859, 21.808], [-4.697, 6.322, 21.774], [1.326, 4.851, 21.761], [-3.918, 9.07, 21.797], [-2.466, 3.099, 21.77], [-9.891, 10.593, 21.816], [-8.55, 6.907, 21.806], [-2.564, 5.412, 21.777], [3.468, 3.931, 21.799], [-5.11, 7.894, 23.638], [0.914, 6.39, 23.631], [-11.077, 9.44, 23.652], [-6.877, 6.136, 23.642], [-0.825, 4.566, 23.632], [-8.378, 12.171, 23.661], [-5.767, 10.276, 23.652], [-4.32, 4.262, 23.628], [1.804, 2.795, 23.64], [-2.737, 7.218, 23.628], [-1.199, 1.333, 23.612], [-8.705, 8.774, 23.653]]}}], "notes_on_the_results": {"notes": ["in cells 2 and 3 the two interfaces together are rich in the semiconductor's anions, as the search could choose among a face's endings and add atoms; a real contact with fewer to draw on could have another barrier", "at electron barriers under 0.14 eV the Fermi level is inside r²SCAN's own conduction band, whose electrons may hold the barrier up", "the search could add or remove atoms at the chemical potentials given, as if from a reservoir, and the interface energy includes what that gained; had the two crystals been their only source, with pure elements left over or the alloy's proportions shifted, the same cells would give 1.53 J/m², or less if those elements reacted in turn", "along (001) this ordered alloy is a stack of pure planes, and the search tried only three of each face's four endings, so which parent compound's layer meets the contact, and a surplus of up to a plane, may come from that limit or from only a slight preference"]}, "run_times": ["structure search with the learned potential PET-MAD, 3 runs (147 to 178 atoms): 847 to 1,124 s each on 16 vCPUs (AMD EPYC).", "r²SCAN relaxation of a contact's cell in our DFT code, 2 runs (147 to 148 atoms): 200 to 201 s each on 16 vCPUs (AMD EPYC).", "r²SCAN single point of a contact's cell in our DFT code, 3 runs (147 to 178 atoms): 78 to 104 s each on 32 vCPUs (AMD EPYC, Intel Xeon).", "r²SCAN single point of the bulk semiconductor in our DFT code (4 atoms): 23 s on 16 vCPUs (Intel Xeon).", "r²SCAN single points of the bulk references in our DFT code, 4 runs (1 to 9 atoms): 3 to 20 s each on 8 vCPUs (AMD EPYC, Intel Xeon).", "r²SCAN single points of the bulk references in our DFT code, 3 runs (2 to 3 atoms): 4 to 6 s each on 16 vCPUs (AMD EPYC).", "r²SCAN relaxation of a contact's cell in our DFT code (178 atoms): 139 s on 32 vCPUs (AMD EPYC)."]}